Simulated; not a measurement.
{"formula": "Co3Ga", "space_group": "Pmmn", "property": "orbital make-up of the electronic states", "method": {"name": "r²SCAN, with Löwdin's projections of the states", "program": "our DFT code", "known_error": "In our tests on 61 crystals, our DFT code and VASP agreed within 0.05 eV on a centre and 1 point on a share nine times in ten, but another choice of orbitals often changes a share by 10 to 60% of itself, and typically moves a centre by 0.1 eV, or by 0.3 for an early metal's d and 0.7 for a metal's p."}, "notes": ["Our DFT code projects the states on free atoms' orbitals, made orthogonal by Löwdin's method, and our own script averages over energy, so counts and shares are approximate.", "A shell's centre is the mean energy of the middle 80% of its filled states, over all its element's atoms, and its marks are the means around their 10% and 90% points. Its count includes its share of the bonds, so a formally empty shell has one too.", "Energies are from the Fermi level, and states are counted down to −12 eV, or −17 for Ga 4s and Ga 4p. A shell may have gaps between its marks, so its centre is a mean and needn't be a level. Weight in a distant band can pull a mark far out, and the centre too.", "Densities of states are of both spins, and are converged to about 5%, except beside narrow peaks and in dips. Those at the Fermi level are averaged over about 0.1 eV, so beside a steep edge they take in its tail.", "The rest of the states lies in shells that aren't named, such as most elements' outer s, or in no orbital, as between the atoms. Most metals' empty p shells aren't projected on, so their neighbours' counts and shares take in part of that weight.", "The remaining notes are on the crystal's structure and ground state.", "r²SCAN puts the magnetic metals Cr, Fe and Co too low in energy beside many of their compounds, so one that has been made can seem unstable, most of all where that element is among its competing phases.", "r²SCAN can give a metal moments that are too large, or that the real one lacks, and can choose the wrong order."], "values": {"filled_shells": {"Co 3d": {"electrons_per_atom": 7.8, "centre_eV": -2.72, "lower_mark_eV": -4.7, "upper_mark_eV": -0.8}, "Ga 4s": {"electrons_per_atom": 1.3, "centre_eV": -7.99, "lower_mark_eV": -10.2, "upper_mark_eV": -3.4}, "Ga 4p": {"electrons_per_atom": 2.8, "centre_eV": -4.29, "lower_mark_eV": -7.3, "upper_mark_eV": -1.2}}, "states_at_the_fermi_level_per_eV_per_atom": 0.69, "mean_states_per_eV_per_atom_in_ranges_from_the_fermi_level": {"−1.5 to 0 eV": 0.92, "−0.3 to 0 eV": 0.78, "0 to 0.3 eV": 0.82, "0 to 1.5 eV": 0.92}, "shares_at_the_fermi_level_percent": {"Co 3d": 83, "Ga 4p": 8, "Ga 4s": 2, "the rest": 6}, "states_at_the_fermi_level_per_eV_per_atom_of_its_element": {"Co 3d": 0.77, "Ga 4s": 0.052, "Ga 4p": 0.23}}, "structure": {"origin_choice": 2, "cell": {"a": 4.163, "b": 4.951, "c": 4.408}, "sites": [["Co", "2a", 0.25, 0.25, 0.1628], ["Co", "4e", 0.25, 0.0037, 0.66], ["Ga", "2b", 0.25, 0.75, 0.1629]], "relaxed_in": "r²SCAN", "starting_structure": "a calculated one from the Open Quantum Materials Database"}, "ground_state": {"method": "r²SCAN", "program": "our DFT code", "energy_above_hull_meV_per_atom": 60, "magnetic_order": "ferromagnetic"}, "notes_on_the_results": {"notes": ["Within 1.5 eV of the Fermi level the density of states, per eV and atom and averaged over about 0.1 eV, is highest (1.53) at +0.60 eV. It stays above half of that from +0.12 to +1.03 eV. Within 1.5 eV of the Fermi level it is lowest (0.37) at the upper end of that range.", "The remaining notes are on the crystal's structure and ground state.", "Another structure of this formula, one built by analogy with a form of Fe₃Ga, in space group Fm-3m, lies 49 meV per atom below the crystal."]}, "run_times": {"this_property": ["Our DFT code, r²SCAN single point with density of states (8 atoms, 504 k-points, 3,120-point k-mesh for the density of states, spin-polarised): 53 s on 16 vCPUs (AMD EPYC)."]}}